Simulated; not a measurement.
{"formula": "Sm2CoScO6", "space_group": "P2_1/c", "property": "point defect", "of": {"defect": "Sc vacancy"}, "method": {"name": "r²SCAN supercell at one k-point, searched from several starting structures in PBEsol, corrected for its size, and set against HSE06's band edges", "program": "VASP 6.6.1, with our DFT code for the band edges and the permittivity, and pydefect 0.10.1 for the correction"}, "notes": ["Charges from +1 to −3 were calculated, in a supercell of 80 atoms whose images lie 10.8 Å apart. There, at one mean-value k-point, away from Γ, VASP relaxed 33 defect structures with PBEsol, and then, with r²SCAN, the best at each charge that the defect held. A relaxation stops, often at its first step in the second functional, once it is predicted to gain under 4 meV more in the first or 8 meV in the second, and that gain is counted. One that runs out of steps may have up to 50 meV left. The size correction (after Kumagai and Oba) uses a static permittivity of 17.7 to 19.8 by axis.", "Aligned by the mean electrostatic potential, HSE06's valence-band top lies 1.56 eV below r²SCAN's, and its conduction-band bottom 0.74 eV above r²SCAN's, whose gap is 2.01 eV with the supercell's settings. The 4f electrons of Sm are held in the core, so any band edge, level or trapping that they would bring is left out. Unless it is said below, a deep level stays put while those edges move, so its depth changes by that edge's shift.", "At a charge of −1 or above, the vacancy's holes can bond the anions around it in many ways. So further starting structures brought those anions together, or moved one towards the empty site. The most promising new structures, if any, were also relaxed in r²SCAN, and count where it finds them clearly lower. A still lower one isn't ruled out. This method has missed carriers that trap themselves on low-spin Co in its oxides, so it may miss one on Co here, and a level near a band edge may in truth be deeper.", "Only the nearest neighbours are listed, so longer bonds may be left out. The host's Co may turn high-spin beside a defect, which wasn't sought, so lower states may have been missed. HSE06 may make the gap of a non-magnetic compound of Co far too wide, as it does pyrite's by over 1 eV, so levels may lie nearer one edge or both than is given. The edges' error also passes into the formation energies of charged states, and of those with a shallow or localised carrier.", "The remaining notes are on the crystal's structure and ground state.", "Sm is calculated as trivalent, with its 4f electrons held in the core, so their moment and levels are left out. Its PAW file is pslibrary's, regenerated with an added f projector that was set by agreement with VASP.", "Sm's empty 4f level may really lie below the conduction band, and narrow the gap.", "The gap in r²SCAN is usually too narrow, unless a real 4f level lies inside it."], "caution": "Some of these results are doubtful; see the notes after them.", "structure": {"cell": {"a": 5.378, "b": 5.567, "c": 9.348, "beta": 124.58}, "sites": [["Sm", "4e", 0.2346, 0.0569, 0.7495], ["Co", "2a", 0, 0, 0], ["Sc", "2d", 0.5, 0, 0.5], ["O", "4e", 0.143, 0.2135, 0.4504], ["O", "4e", 0.2396, 0.6965, 0.4523], ["O", "4e", 0.3322, 0.0264, 0.2398]], "relaxed_in": "r²SCAN", "starting_structure": "a calculated one from the Alexandria database"}, "values": {"host_band_gap_eV": 4.3, "stable_charges": null, "transition_levels": [{"charges": "-1/-2", "above_valence_band_eV": null, "below_conduction_band_eV": null}, {"charges": "-2/-3", "above_valence_band_eV": null, "below_conduction_band_eV": null}], "formation_energy_with_fermi_level_at_valence_band_top_eV": {"-1": null, "-2": null, "-3": 7.35}, "formation_energy_with_fermi_level_in_mid_gap_eV": 0.9, "growth_for_these_energies": {"favours_the_defect": "most", "chemical_potentials_from_elements_at_0_K_eV": {"Sc": -8.15}, "in_equilibrium_with": ["the phases into which the crystal would decompose, in its place", "O₂ gas at 1000 K and 1 bar", "solid SmScO₃ from the Materials Project", "solid Sm₂O₃ from the Materials Project"]}, "opposite_growth": {"chemical_potentials_from_elements_at_0_K_eV": {"Sc": -6.63}, "in_equilibrium_with": ["the phases into which the crystal would decompose, in its place", "solid SmCoO₃ from the Materials Project", "solid SmScO₃ from the Materials Project", "solid Sm₂O₃ from the Materials Project", "solid Co₃O₄ from the Materials Project"], "adds_to_formation_energy_eV": 1.52}, "unpaired_electrons": {"-2": 1, "-3": 0}}, "ground_state": {"method": "r²SCAN", "program": "our DFT code", "energy_above_hull_meV_per_atom": 9, "magnetic_order_without_4f_moments": "none"}, "notes_on_the_results": {"notes": ["The level (−1/−2) isn't given: a further hole may well be held like the one before it, but this method can't show how deeply. It isn't clear whether one of its orbitals shifts with a band edge from r²SCAN to HSE06, which leaves its donor level and its level (−2/−3) unsettled.", "At a charge of −3, its 6 nearest O (at first 2.07 Å away) move about 0.05 Å outwards. At a charge of −2, with one unpaired electron and 74% of the atoms' spin on six Co, its 6 nearest O (at first 2.07 Å away) move about 0.05 Å outwards. At a charge of 0, with one unpaired electron and 47% of the atoms' spin on two Co, one O atom nearby moves 1.1 Å, and then has 1 O at 1.51 Å.", "These energies put the crystal 9 meV per atom above its competing phases of other formulas, which is within the functional's error, so it is taken as level with them, which narrows the chemical potentials' range or fixes them.", "At a charge of −2 the defect can capture an electron from the conduction-band bottom, which frees 2.32 eV. Its luminescence isn't settled, since its level (−2/−3) turns on whether one of its orbitals moves with a band edge, which is in doubt, so these numbers are only for information. The atoms then move, by 0.7 amu^½ Å in mass-weighted distance, and give 0.28 eV to phonons, so the emission peaks at 2.04 eV. Of that relaxation, 0.23 eV is the correction for the cell's size, mostly for the ions' polarisation beyond it. The motion and its forces are only those within the cell. They relax too little within the cell for the phonons' energy to be told from noise, but by a classical estimate the band is 0.28 eV wide at half its height at 300 K. As it came, that energy is 60 meV, for a Huang–Rhys factor of 4.6, which is only for information. The two states' parabolas cross 3.8 eV up, which is the classical barrier to capture without light. Any error in HSE06's gap passes into these energies.", "These further numbers aren't settled. By r²SCAN's own states, at +1, 0, −1, −2 and −3, (−1/−2) lies 0.76 eV inside the valence band.", "With the Fermi level at the conduction-band bottom, Co on Sc's site and a distant vacancy of Co together cost 0.6 eV less, so there this vacancy may turn into such a pair. Whether a charge more positive than −1 is stable isn't known, since that turns on an energy that this method can't give.", "These numbers aren't settled, and are only for information. The charges that came out stable are 0, −2 and −3. With the Fermi level at the valence-band top, the formation energy came out at 6.14 eV at a charge of +1, 4.14 eV at 0, 5.12 eV or less at −1 and 5.37 eV at −2. A bound isn't a run's energy, but that of the next charge with a weakly bound carrier added. Counted from the valence-band top, the runs put the level (0/−2) at 0.61 eV and the level (−2/−3) at 1.98 eV.", "O₂ is taken as no richer than at 1000 K and 1 bar, and all else is at 0 K. With the Fermi level less than 1.85 eV below the conduction-band bottom its energy is below zero, so it would form until it had pushed the Fermi level back."], "on_the_method": {"known_error": "This sort of defect wasn't checked systematically, but donors' levels deeper than 0.1 eV were 0.4 eV from measured ones on average, and anion vacancies' 0.6 eV; formation energies were 0.5 eV off for Schottky and Frenkel pairs, nearly all in halides, and a like calculation of neutral oxygen vacancies was 0.8 eV off."}}, "run_times": {"this_property": ["Our DFT code, r²SCAN single point (20 atoms, 36 k-points): 12 s on 4 vCPUs (Intel Xeon).", "Our DFT code, HSE06 single point with band energies (20 atoms, 54 k-points, bands at 3 k-points): 1.9 min on 16 vCPUs (AMD EPYC).", "Our DFT code, r²SCAN single point with band energies (20 atoms, 90 k-points, bands at 4 k-points): 24 s on 4 vCPUs (Intel Xeon).", "Our DFT code, r²SCAN DFPT Γ-point phonons, permittivity and Born charges with their ground state (20 atoms, 72 k-points, 288-point k-mesh for the field's response in a reduced basis): 17 min on 16 vCPUs (Intel Xeon).", "pydefect, finite-size charge corrections, 42 runs: 1 to 4 s each on 4 vCPUs, summing to 1.7 min.", "Its runs, timed or not, include those on the perfect crystal, and any on an element, but not those behind its hull of competing phases."]}}